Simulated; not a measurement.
{"formula": "Y2CSb", "space_group": "P6_3/mmc", "property": "electric field gradients and quadrupole couplings", "method": {"name": "r²SCAN", "program": "dft", "known_error": "In our tests on 74 crystals, 83 quadrupole couplings of various elements lay typically 10% from the measured ones, and within 25% four times in five, though small ones can be far off."}, "notes": ["The gradients are for atoms at rest. Vzz is the tensor's principal value of largest size. A coupling is the size of eQVzz/h, for the isotope's tabulated quadrupole moment Q (Stone, IAEA, INDC(NDS)-0833, 2021).", "Spin–orbit coupling is left out, which can move the gradients at and beside Sb. In our tests it moved some heavy elements' by next to nothing, and Bi's in Bi₂Se₃ by over half."], "caution": "Some of these results are doubtful; see the notes after them.", "values": {"sites": {"Y": {"Vzz_1e21_V_per_m2": 0.99, "asymmetry": 0.0}, "C": {"Vzz_1e21_V_per_m2": 0.31, "asymmetry": 0.0}, "Sb": {"Vzz_1e21_V_per_m2": -32.5, "asymmetry": 0.0, "Vzz_axis": "along c", "isotope": "121Sb", "quadrupole_coupling_size_MHz": 427, "highest_NQR_line_MHz": 128}}}, "structure": {"cell": {"a": 3.698, "c": 14.957}, "sites": [["Y", "4f", "1/3", "2/3", 0.5889], ["C", "2a", 0, 0, 0], ["Sb", "2c", "1/3", "2/3", 0.25]], "relaxed_in": "r²SCAN", "starting_structure": "a calculated one from the Alexandria database"}, "ground_state": {"method": "r²SCAN", "program": "dft", "energy_above_hull_meV_per_atom": 128, "magnetic_order": "none"}, "notes_on_the_results": {"notes": ["By Löwdin's projections, Sb's p orbital along the axis of Vzz holds 1.42 electrons, and the two across it 1.12 each on average. These counts move charge from anions to cations, so they compare only between sites with like neighbours, and to about 0.03 electron. In our tests such counts followed large changes of a gradient, but not always those of about 10%.", "At Y and C, a coarser mesh of k-points may change the gradient by up to a quarter, or by 0.04 × 10²¹ V/m² where it is small."]}, "run_times": {"this_property": ["r²SCAN single point with electric field gradients (8 atoms, 2,904 k-points): 11 s on 16 vCPUs (Intel Xeon).", "r²SCAN single point with electric field gradients (8 atoms, 1,445 k-points): 26 s on 4 vCPUs (Intel Xeon).", "r²SCAN single point (8 atoms, 676 k-points): 26 s on 4 vCPUs (Intel Xeon).", "Together these used 6.4 vCPU-minutes."]}}